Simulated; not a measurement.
{"formula": "Rb2SrAs2O6", "space_group": "C2/m", "property": "relaxed structure and formation energy", "method": {"name": "r²SCAN", "program": "dft", "known_error": "On oxides and halides in our tests, it missed measured formation enthalpies by 0.07 eV per atom and volumes by 1% on average. Its competing phases and elements may have used any of our builds. Put on one zero, their energies agreed within 0.13 meV per atom in nine of ten, but about one magnetic run in fifty ended in another state."}, "notes": ["A learned potential took the relaxation's first steps, and DFT finished it. No distortion of lower symmetry was looked for, except any that an order of spins or orbitals brings, so the crystal may be unstable against one.", "The hull is built from a list of measured and predicted phases of these elements, in the same method. Most of those were relaxed by a learned potential and then loosely by DFT, which in a few left the potential's cell as it was.", "A label such as O1 counts that element's sites, in the structure's order.", "Our list of phases has no other structure of this formula, so none was compared.", "The gap in r²SCAN is typically 20 to 30% too narrow, by our tests."], "structure": {"cell": {"a": 10.728, "b": 6.183, "c": 7.289, "beta": 122.83}, "sites": [["Rb", "4i", 0.2117, 0, 0.6948], ["Sr", "2a", 0, 0, 0], ["As", "4i", 0.4582, 0, 0.3079], ["O", "4i", 0.2716, 0, 0.1584], ["O", "8j", 0.0295, 0.2737, 0.27]], "relaxed_in": "r²SCAN", "before_relaxation": {"source": "a calculated one from the Alexandria database", "space_group": "C2/m", "cell": {"a": 10.87, "b": 6.279, "c": 7.393, "beta": 122.39}, "sites": [["Rb", "4i", 0.2124, 0, 0.6929], ["Sr", "2a", 0, 0, 0], ["As", "4i", 0.4572, 0, 0.3065], ["O", "4i", 0.2705, 0, 0.159], ["O", "8j", 0.0292, 0.2728, 0.2685]]}}, "values": {"formation_energy_eV_per_atom": -2.005, "energy_above_hull_meV_per_atom": 35, "cohesive_energy_eV_per_atom": 4.38, "band_gap_eV": 4.19, "gap_is_direct": true, "least_direct_gap_eV": 4.19, "density_g_per_cm3": 4.12, "volume_Å3_per_atom": 18.46, "magnetic_order": "none", "dimensions_of_bonding": 3, "is_polar": false, "nearest_neighbours_Å": {"As–O": 1.68, "Sr–O": 2.48, "Rb–O": 2.99}, "neighbours": {"Rb": "9 O at 2.99 to 3.24 Å", "Sr": "6 O at 2.48 Å [SrO₆ octahedron, angles 86 to 94°]", "As": "3 O (1 at 1.68 and 2 at 1.69 Å) and 1 As at 2.43 Å", "O1": "1 As at 1.68 Å, 1 Sr at 2.48 Å and 3 Rb (1 at 3.08 and 2 at 3.24 Å)", "O2": "1 As at 1.69 Å, 1 Sr at 2.48 Å and 3 Rb (1 at 2.99, 1 at 3.12 and 1 at 3.22 Å)"}, "shortest_distances_of_other_pairs_Å": {"Rb–As": 3.55, "Rb–Rb": 3.83, "Rb–Sr": 3.95}, "lowest_mixture_of_other_formulas": [{"formula": "Sr3(AsO4)2", "space_group": "R-3m", "share_of_atoms": 0.394, "formation_energy_eV_per_atom": -2.519, "structure_is_from": "the Materials Project"}, {"formula": "RbAsO2", "space_group": "Pbcm", "share_of_atoms": 0.364, "formation_energy_eV_per_atom": -1.642, "structure_is_from": "the Materials Project"}, {"formula": "Rb3AsO4", "space_group": "Pnma", "share_of_atoms": 0.242, "formation_energy_eV_per_atom": -1.857, "structure_is_by_analogy": true}], "energy_above_that_mixture_meV_per_atom": 35}, "notes_on_the_results": {"notes": ["Through its 6 O, Sr shares corners with 6 As. Through its 3 O, As shares corners with 3 Sr. That count leaves out Rb.", "The formation energy is relative to bcc Rb, fcc Sr (ferromagnetic in r²SCAN, unlike the real metal; the moments lower that metal by about 8 meV per Sr atom), black As (not its usual form) and O₂ molecules.", "No moments survive from a start with parallel spins.", "The band gap is direct, at the zone-boundary point k = (0, 0, 0.5). Here k is in the reciprocal axes of the conventional cell."]}, "run_times": {"relaxation_and_ground_state": ["The learned potential PET-MAD, first guess at the structure, which DFT may not use (11 atoms): 10 s on 4 vCPUs (Intel Xeon).", "r²SCAN single point, 2 runs (11 atoms): 13 s (48 k-points, spin-polarised) and 22 s (180 k-points) on 4 vCPUs.", "r²SCAN relaxation (11 atoms, 48 k-points, 6 steps): 7 s on 4 vCPUs (AMD EPYC).", "r²SCAN single point with band energies (11 atoms, 48 k-points, bands at 107 k-points): 7 s on 16 vCPUs (Intel Xeon).", "r²SCAN single point with band energies, 2 runs (11 atoms, 48 k-points, bands at 17 k-points): 5 to 11 s each on 4 vCPUs.", "Together these used 6.4 vCPU-minutes."]}}